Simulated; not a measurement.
{"formula": "Na2Gd2MgSi4O12F2", "space_group": "P2_1/c", "property": "orbital make-up of the electronic states", "method": {"name": "r²SCAN, with Löwdin's projections of the states", "program": "our DFT code", "known_error": "In our tests on 61 crystals, our DFT code and VASP agreed within 0.05 eV on a centre and 1 point on a share nine times in ten, but another choice of orbitals often changes a share by 10 to 60% of itself, and typically moves a centre by 0.1 eV, or by 0.3 for an early metal's d and 0.7 for a metal's p."}, "notes": ["Our DFT code projects the states on free atoms' orbitals, made orthogonal by Löwdin's method, and our own script averages over energy, so counts and shares are approximate.", "A shell's centre is the mean energy of the middle 80% of its filled states, over all its element's atoms, and its marks are the means around their 10% and 90% points. Its count includes its share of the bonds, so a formally empty shell has one too.", "What a shell has below the lowest energy that is counted, as in the 2s bands of N, O and F, is left out, so its count can be short.", "r²SCAN puts Gd's filled 4f states about 3 eV too high, and its empty ones too low.", "Energies are from the valence-band top, and states are counted down to −12 eV. A shell may have gaps between its marks, so its centre is a mean and needn't be a level. Weight in a distant band can pull a mark far out, and the centre too.", "The shares of the highest filled and the lowest empty state are means over any states that are degenerate with them. Those within 0.3 eV can differ, since a flatter band nearby can outweigh that state.", "The rest of the states lies in shells that aren't named, such as most elements' outer s, or in no orbital, as between the atoms. Most metals' empty p shells aren't projected on, so their neighbours' counts and shares take in part of that weight.", "The d shell of Gd is wide enough to take in part of the neighbours' states, so its weight in the filled states can be too high.", "These states are calculated without spin–orbit coupling, which would split Gd 4f.", "The remaining notes are on the crystal's structure and ground state.", "The gap in r²SCAN is typically 20 to 30% too narrow, by our tests.", "r²SCAN can choose the wrong magnetic order, or give one to a crystal that really has none."], "caution": "The crystal's structure or ground state is in some doubt; see the notes after the results.", "structure": {"cell": {"a": 5.164, "b": 7.498, "c": 14.364, "beta": 90.23}, "sites": [["Na", "4e", 0.5009, 0.0392, 0.7886], ["Gd", "4e", 0.4855, 0.2291, 0.5428], ["Mg", "2a", 0, 0, 0], ["Si", "4e", 0.0241, 0.7402, 0.814], ["Si", "4e", 0.0373, 0.6291, 0.1148], ["O", "4e", 0.1398, 0.5409, 0.8466], ["O", "4e", 0.1383, 0.238, 0.9463], ["O", "4e", 0.1465, 0.7284, 0.2098], ["O", "4e", 0.1652, 0.6257, 0.3856], ["O", "4e", 0.2856, 0.2426, 0.6865], ["O", "4e", 0.2869, 0.5566, 0.0585], ["F", "4e", 0.3371, 0.5388, 0.5615]], "relaxed_in": "r²SCAN", "starting_structure": "a measured one from the Crystallography Open Database"}, "values": {"filled_shells": {"Gd 5d": {"electrons_per_atom": 1.1, "centre_eV": -2.87, "lower_mark_eV": -4.7, "upper_mark_eV": -0.9}, "Gd 4f": {"electrons_per_atom": 7.1, "centre_eV": -1.91, "lower_mark_eV": -2.4, "upper_mark_eV": -1.3}, "Si 3p": {"electrons_per_atom": 0.9, "centre_eV": -4.11, "lower_mark_eV": -6.5, "upper_mark_eV": -1.8}, "O 2p": {"electrons_per_atom": 5.1, "centre_eV": -2.31, "lower_mark_eV": -5.4, "upper_mark_eV": -0.5}, "F 2p": {"electrons_per_atom": 5.7, "centre_eV": -3.33, "lower_mark_eV": -4.3, "upper_mark_eV": -1.9}}, "shares_within_0.3_eV_of_the_valence_band_top_percent": {"O 2p": 94, "Gd 4f": 2, "Gd 5d": 1, "Si 3p": 1, "the rest": 2}, "shares_within_0.3_eV_of_the_conduction_band_bottom_percent": {"Gd 4f": 98, "O 2p": 1, "Gd 5d": 1, "the rest": 1}, "shares_of_the_highest_filled_state_percent": {"O 2p": 95, "Gd 4f": 1, "Si 3p": 1, "the rest": 2}, "shares_of_the_lowest_empty_state_percent": {"Gd 4f": 99, "the rest": 1}}, "ground_state": {"method": "r²SCAN", "program": "our DFT code", "energy_above_hull_meV_per_atom": 0, "magnetic_order": "antiferromagnetic", "kind_of_order_is_decided_in_this_method": false}, "notes_on_the_results": {"notes": ["The remaining notes are on the crystal's structure and ground state.", "The magnetic order is undecided, since the lowest states are too close to rank with confidence."]}, "run_times": {"this_property": ["Our DFT code, r²SCAN single point with density of states (46 atoms, 60 k-points, 352-point k-mesh for the density of states, spin-polarised): 13 min on 16 vCPUs (AMD EPYC)."]}}